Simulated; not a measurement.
{"formula": "Ni3RuIr3", "space_group": "P6_3/m", "property": "Mössbauer parameters", "of": {"nucleus": "99Ru"}, "method": {"name": "r²SCAN", "program": "dft", "known_error": "In our tests its isomer shifts missed 11 measured ones by 0.06 mm/s on average, of a range of 1.9."}, "notes": ["The parameters are for atoms at rest. Velocities are for the γ ray of 89.4 keV. The coupling is eQVzz, for the excited level's tabulated quadrupole moment Q of +231 mb (Stone, IAEA, INDC(NDS)-0833, 2021).", "The hyperfine field rests on the calculated magnetic order, leaves out its orbital and dipolar parts, which can be as large, and isn't given as a value. In our tests on two oxides, with parallel spins, it was 0.9 and 2.9 times the measured one.", "The isomer shift is against Ru metal, from the density at the nucleus by a straight line that is fitted to the measured shifts of 11 sites. Four of those are complex ions, which we calculated in salts of our own choice. We haven't compared this nucleus's calculated couplings with measured ones.", "Spin–orbit coupling is left out, which can move the gradients at and beside Ir. In our tests it moved some heavy elements' by next to nothing, and Bi's in Bi₂Se₃ by over half.", "The gradients are those of the magnetic state, whose order, uneven filling of the orbitals or slight distortion can give a site a gradient or an asymmetry that the structure's symmetry forbids.", "The remaining notes are on the crystal's structure and ground state.", "r²SCAN can give a metal moments that are too large, or that the real one lacks, and can choose the wrong order."], "values": {"sites": {"Ru": {"isomer_shift_mm_per_s": -0.04, "quadrupole_coupling_mm_per_s": -0.11, "Vzz_1e21_V_per_m2": -1.37, "asymmetry": 0, "Vzz_axis": "along c", "contact_hyperfine_field_T": null}}}, "structure": {"cell": {"a": 6.949, "c": 4.244}, "sites": [["Ni", "6h", 0.0409, 0.2281, 0.25], ["Ru", "2c", "1/3", "2/3", 0.25], ["Ir", "6h", 0.4622, 0.3724, 0.25]], "relaxed_in": "r²SCAN", "starting_structure": "a calculated one from the Alexandria database"}, "ground_state": {"method": "r²SCAN", "program": "dft", "energy_above_hull_meV_per_atom": 70, "magnetic_order": "ferromagnetic"}, "notes_on_the_results": {"notes": ["At Ru the calculation gives a contact hyperfine field of −3.9 T, counted as positive along the crystal's net spin moment.", "By Löwdin's projections, Ru's d orbitals hold 7.21 electrons, and dxy + dx²−y² − (dxz + dyz)/2 − dz² is +0.05, with z along the axis of Vzz. These counts move charge from anions to cations, so they compare only between sites with like neighbours, and to about 0.03 electron. A positive imbalance makes Vzz more positive, but uneven p orbitals, which aren't counted, often outweigh it."]}, "run_times": {"this_property": ["r²SCAN single point with electric field gradients, 2 runs (14 atoms, spin-polarised): 2.0 min (588 k-points) and 2.0 min (1,215 k-points) on 16 vCPUs (Intel Xeon).", "r²SCAN single point (14 atoms, 576 k-points, spin-polarised): 53 s on 16 vCPUs (Intel Xeon).", "Together these used 79 vCPU-minutes."]}}